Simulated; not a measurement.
{"formula": "Zr", "space_group": "Im-3m", "property": "Bader charges", "method": {"name": "r²SCAN, with Bader's analysis of the density", "program": "our DFT code", "known_error": "In our tests on over 100 crystals, our DFT code's and VASP's mean charges of an element differed by 0.01 e in the median, and by about 0.3 e at most, in perchlorates, where our DFT code's match a calculation with all the electrons."}, "notes": ["A Bader charge is not an oxidation state: in a salt it's usually smaller, and in an alloy it also counts how the atoms share the space.", "Our own script averages the atoms' charges, and gives any maximum of the density on a bond between two like atoms of a non-metal or metalloid to those atoms.", "Electrons between the atoms, as in an electride, count as an atom's unless the density has a maximum there.", "The remaining notes are on the crystal's structure and ground state.", "A real form can lie above another if it is made at high pressure or temperature. DFT can also misrank two forms, as r²SCAN puts rutile above anatase, and hcp Co above bcc."], "values": {"mean_charges_e": {"Zr": 0.0}, "mean_basin_volumes_Å3": {"Zr": 22.9}}, "structure": {"cell": {"a": 3.579}, "sites": [["Zr", "2a", 0, 0, 0]], "relaxed_in": "r²SCAN", "starting_structure": "a calculated one from the Materials Project"}, "ground_state": {"method": "r²SCAN", "program": "our DFT code", "energy_above_hull_meV_per_atom": 131, "magnetic_order": "none"}, "notes_on_the_results": {"notes": ["The remaining notes are on the crystal's structure and ground state.", "Another structure of this formula, a measured one (COD 9008523) in space group P6_3/mmc, lies 119 meV per atom below the crystal."]}, "run_times": {"this_property": ["Our DFT code, r²SCAN single point with Bader charges (1 atom, 21×21×21 k-mesh): 3 s on 4 vCPUs (AMD EPYC)."]}}